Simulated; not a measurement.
{"material": "Ir₂Si on CdS(0001)", "family": "metallic compounds on III–V and II–VI semiconductors", "design": {"semiconductor": "CdS", "face": "(0001)", "contact": "Ir2Si"}, "name": "Ir₂Si on CdS(0001)", "semiconductor": "CdS", "semiconductor_face": "(0001)", "contact": "Ir2Si", "contact_structure": "Co₂Si type", "contact_space_group": "Pnma", "spin": "none, so any magnetic order is left out", "terminating_element": null, "segregated_element": null, "method": "Periodic cells of alternating semiconductor and contact, each with two interfaces and its own orientation of the contact, which takes the strain. The learned potential PET-MAD chose each cell's endings and arrangement. Our DFT code then relaxed all but the semiconductor's middle in r²SCAN (PAW, 480 eV). A barrier joins r²SCAN's Fermi level to the bulk's HSE06 band edges through the electrostatic potential in that middle, with spin–orbit coupling in the valence edge. It is the named face's, and the interface energy is the mean of that face's and the opposite one's. The interface energy is against the bulk semiconductor and the strained contact, whose strain energy is the learned potential's, at the chemical potentials given, which are in the middle of any range that is left free, and against the pure element for any added atoms. That with no reservoir has each cell at the potentials that favour it least, of those that the two crystals allow. A relaxation has settled once its forces are under 0.12 eV/Å and the next step promises under 0.03 eV, or once they are under 0.35 eV/Å and two steps have gained under 0.03 eV.", "check_against_measurements": {"summary": "This method failed its comparison with measurements on such contacts. Against 47 published barriers of cleanly laid contacts on III–V crystals, nearly all pure metals and two on an antimony-covered face, it was 0.30 eV off (root mean square), and 0.19 eV too low on average. The difference between two contacts on one crystal was 0.22 eV off, which is worse than the 0.17 eV of predicting none, though the difference between two semiconductors under one metal did beat that. These compounds, the ordered alloys and interface energies are unchecked. So these values are this method's, and aren't known to be a real contact's.", "properties": {}}, "notes": ["with one cell, the barrier is that of the arrangement found, and another search could give a different one", "on this polar face the barrier is rough, as the potential's slope in the semiconductor's middle is followed in a straight line to the face", "every interface is clean and at 0 K; the search lets the outer 3 to 4 Å of each crystal mix, which for a reactive metal can take up most or all of the contact, as that may be only 11 Å thick", "the search is short and can miss the lowest arrangement, and the barriers have no image lowering or band bending", "the k-mesh is shifted to leave out the zone's centre, so states at a band's very edge aren't sampled; a negative barrier means that the Fermi level lies in the band, and its size is rough", "VASP supplied the band edges' small steps from the k-mesh to the true extrema, and the spin–orbit shift", "the search could add or remove outer atoms, so the element that meets the contact needn't be the one that usually ends this face", "the comparison with measurements above has no II–VI crystal; in a separate one, electron barriers on ZnS, ZnTe and CdTe were nearly 0.4 eV too low"], "electron_barrier_eV": 0.39, "hole_barrier_eV": 1.77, "hse06_band_gap_eV": 2.16, "interface_energy_J_per_m2": 1.08, "interface_energy_with_no_reservoir_J_per_m2": 1.58, "values_are": "means over the cells", "cells_without_a_result": 0, "barrier_standard_error_eV": 0.14, "barrier_standard_error_is": "from the 0.14 eV by which such a contact's cells usually scatter", "chemical_potentials_against_the_elements_eV": {"Cd": -0.81, "S": -0.81, "Ir": -0.37, "Si": -0.74}, "cells": [{"contact_face": "(100)", "contact_strains_percent": [4.7, -5.8], "area_angstrom2": 60.2, "formula": "Cd32Ir40S32Si25", "electron_barrier_eV": 0.39, "hole_barrier_eV": 1.77, "interface_energy_J_per_m2": 1.08, "rough_electron_barrier_at_the_opposite_face_eV": -0.42, "k_mesh": [4, 4, 1], "largest_force_eV_per_angstrom": 0.09, "relaxation_settled": true, "thickest_mixed_layer_angstrom": 0.0, "contact_atoms": 65, "contact_atoms_over_3.6_angstrom_from_the_semiconductors": 52, "structure_from_the_learned_potential": {"lattice_angstrom": [[8.341, 0.0, 0.0], [-4.17, 7.223, 0.0], [2.101, 3.296, 42.765]], "species": ["Si", "Si", "Ir", "Ir", "Ir", "Ir", "Ir", "Ir", "Ir", "Ir", "Si", "Si", "Si", "Si", "S", "S", "S", "S", "Cd", "Cd", "Cd", "Cd", "S", "S", "S", "S", "Cd", "Cd", "Cd", "Cd", "S", "S", "S", "S", "Cd", "Cd", "Cd", "Cd", "S", "S", "S", "S", "Cd", "Cd", "Cd", "Cd", "S", "S", "S", "S", "Cd", "Cd", "Cd", "Cd", "S", "S", "S", "S", "Cd", "Cd", "Cd", "Cd", "S", "S", "S", "S", "Cd", "Cd", "Cd", "Cd", "S", "S", "S", "S", "Cd", "Cd", "Cd", "Cd", "Si", "Si", "Si", "Ir", "Ir", "Si", "Ir", "Si", "Ir", "Ir", "Ir", "Ir", "Ir", "Si", "Si", "Si", "Si", "Ir", "Ir", "Ir", "Ir", "Ir", "Ir", "Ir", "Ir", "Si", "Si", "Si", "Si", "Ir", "Ir", "Ir", "Ir", "Ir", "Ir", "Ir", "Ir", "Si", "Si", "Si", "Si", "Ir", "Ir", "Ir", "Ir", "Ir", "Ir", "Ir", "Ir", "Si", "Si"], "cartesian_positions_angstrom": [[6.248, 1.11, -17.091], [2.077, 1.172, -16.88], [2.083, 5.881, -16.936], [-2.082, 6.114, -16.598], [2.08, 3.237, -15.791], [6.251, 2.99, -15.583], [4.502, 0.425, -15.616], [7.992, 0.429, -15.612], [4.114, 4.915, -15.185], [0.052, 4.916, -15.183], [4.039, 2.5, -14.582], [0.121, 2.501, -14.58], [2.081, 6.184, -14.525], [-2.09, 5.305, -14.366], [4.097, 2.436, -12.282], [0.06, 2.437, -12.282], [-2.092, 5.961, -12.229], [2.077, 6.089, -12.226], [0.008, 0.038, -11.441], [4.146, 0.039, -11.44], [6.25, 3.498, -11.396], [2.078, 3.69, -11.363], [0.01, 0.005, -8.904], [4.153, 0.005, -8.904], [6.251, 3.593, -8.884], [2.082, 3.636, -8.851], [2.081, 6.056, -8.03], [-2.089, 6.011, -8.031], [0.004, 2.401, -8.024], [4.158, 2.401, -8.024], [2.085, 6.019, -5.5], [4.17, 2.408, -5.5], [-2.085, 6.019, -5.5], [0.0, 2.408, -5.5], [0.0, 0.0, -4.666], [-2.085, 3.612, -4.666], [4.17, 0.0, -4.666], [2.085, 3.612, -4.666], [0.0, 0.0, -2.112], [-2.085, 3.612, -2.112], [4.17, 0.0, -2.112], [2.085, 3.612, -2.112], [2.085, 6.019, -1.277], [4.17, 2.408, -1.277], [-2.085, 6.019, -1.277], [0.0, 2.408, -1.277], [2.085, 6.019, 1.277], [4.17, 2.408, 1.277], [-2.085, 6.019, 1.277], [0.0, 2.408, 1.277], [0.0, 0.0, 2.112], [-2.085, 3.612, 2.112], [4.17, 0.0, 2.112], [2.085, 3.612, 2.112], [0.0, 0.0, 4.666], [-2.085, 3.612, 4.666], [4.17, 0.0, 4.666], [2.085, 3.612, 4.666], [2.085, 6.019, 5.5], [4.17, 2.408, 5.5], [-2.085, 6.019, 5.5], [0.0, 2.408, 5.5], [4.179, 2.418, 8.017], [2.106, 6.01, 8.073], [-2.09, 6.009, 8.073], [0.009, 2.396, 8.072], [-4.162, 7.223, 8.82], [4.178, 0.021, 8.824], [2.109, 3.588, 8.883], [6.25, 3.587, 8.882], [4.183, 0.099, 11.333], [2.13, 3.587, 11.403], [6.224, 3.579, 11.401], [0.018, 0.057, 11.709], [1.899, 5.944, 12.278], [-1.871, 5.936, 12.27], [0.007, 2.675, 12.464], [4.174, 2.43, 12.542], [-4.146, 7.184, 14.04], [6.194, 1.321, 14.653], [2.19, 1.315, 14.658], [-2.218, 6.184, 14.954], [2.264, 6.192, 14.958], [0.015, 4.658, 15.156], [0.021, 2.184, 15.18], [4.192, 4.715, 15.308], [4.191, 2.34, 15.327], [2.009, 3.851, 16.341], [-1.971, 3.847, 16.345], [6.275, 1.091, 17.002], [2.106, 1.093, 17.005], [-2.028, 5.984, 17.428], [2.065, 5.984, 17.43], [4.19, 2.243, 17.748], [0.018, 2.258, 17.663], [4.189, 4.686, 17.985], [0.018, 4.626, 18.129], [4.192, 0.07, 18.712], [0.022, 0.097, 18.707], [6.247, 3.011, 19.014], [2.137, 3.012, 19.015], [2.098, 5.704, 19.784], [-2.064, 5.705, 19.783], [6.294, 0.857, 19.998], [2.094, 0.858, 19.999], [4.185, 4.452, 20.411], [0.015, 4.465, 20.501], [4.192, 2.091, 20.694], [0.022, 2.109, 20.703], [0.018, 6.645, 21.423], [4.19, 6.621, 21.387], [-2.092, 3.709, 21.71], [2.128, 3.709, 21.711], [6.278, 1.017, 22.422], [2.089, 1.018, 22.425], [2.11, 5.879, 22.739], [-2.077, 5.879, 22.738], [4.183, 2.25, 23.109], [0.013, 2.242, 23.132], [4.186, 4.627, 23.389], [0.016, 4.634, 23.327], [4.184, 0.101, 24.117], [0.013, 0.018, 24.019], [6.242, 3.037, 24.371], [2.133, 3.038, 24.377], [2.136, 5.693, 25.171], [-2.117, 5.689, 25.171], [6.205, 0.851, 25.243], [2.164, 0.848, 25.243]]}, "structure_relaxed_in_r2scan": {"lattice_angstrom": [[8.341, 0.0, 0.0], [-4.17, 7.223, 0.0], [2.094, 3.207, 42.805]], "species": ["Si", "Si", "Ir", "Ir", "Ir", "Ir", "Ir", "Ir", "Ir", "Ir", "Si", "Si", "Si", "Si", "S", "S", "S", "S", "Cd", "Cd", "Cd", "Cd", "S", "S", "S", "S", "Cd", "Cd", "Cd", "Cd", "S", "S", "S", "S", "Cd", "Cd", "Cd", "Cd", "S", "S", "S", "S", "Cd", "Cd", "Cd", "Cd", "S", "S", "S", "S", "Cd", "Cd", "Cd", "Cd", "S", "S", "S", "S", "Cd", "Cd", "Cd", "Cd", "S", "S", "S", "S", "Cd", "Cd", "Cd", "Cd", "S", "S", "S", "S", "Cd", "Cd", "Cd", "Cd", "Si", "Si", "Si", "Ir", "Ir", "Si", "Ir", "Si", "Ir", "Ir", "Ir", "Ir", "Ir", "Si", "Si", "Si", "Si", "Ir", "Ir", "Ir", "Ir", "Ir", "Ir", "Ir", "Ir", "Si", "Si", "Si", "Si", "Ir", "Ir", "Ir", "Ir", "Ir", "Ir", "Ir", "Ir", "Si", "Si", "Si", "Si", "Ir", "Ir", "Ir", "Ir", "Ir", "Ir", "Ir", "Ir", "Si", "Si"], "cartesian_positions_angstrom": [[6.24, 1.133, -17.092], [2.065, 1.179, -16.971], [2.085, 5.907, -16.927], [-2.098, 6.141, -16.639], [2.069, 3.145, -15.72], [6.242, 2.811, -15.368], [4.487, 0.454, -15.602], [8.006, 0.456, -15.613], [4.104, 4.852, -15.215], [0.041, 4.864, -15.215], [4.012, 2.472, -14.502], [0.124, 2.479, -14.501], [2.074, 6.274, -14.562], [-2.098, 5.304, -14.453], [4.067, 2.401, -12.209], [0.077, 2.406, -12.209], [-2.094, 5.925, -12.279], [2.079, 6.088, -12.243], [0.029, -0.016, -11.47], [4.128, -0.02, -11.469], [6.242, 3.489, -11.451], [2.074, 3.711, -11.37], [0.012, -0.01, -8.912], [4.146, -0.011, -8.91], [6.248, 3.581, -8.905], [2.078, 3.631, -8.842], [2.078, 6.052, -8.042], [-2.094, 5.992, -8.043], [-0.004, 2.392, -8.042], [4.157, 2.391, -8.042], [2.085, 6.019, -5.5], [4.17, 2.408, -5.5], [-2.085, 6.019, -5.5], [0.0, 2.408, -5.5], [0.0, 0.0, -4.666], [-2.085, 3.612, -4.666], [4.17, 0.0, -4.666], [2.085, 3.612, -4.666], [0.0, 0.0, -2.112], [-2.085, 3.612, -2.112], [4.17, 0.0, -2.112], [2.085, 3.612, -2.112], [2.085, 6.019, -1.277], [4.17, 2.408, -1.277], [-2.085, 6.019, -1.277], [0.0, 2.408, -1.277], [2.085, 6.019, 1.277], [4.17, 2.408, 1.277], [-2.085, 6.019, 1.277], [0.0, 2.408, 1.277], [0.0, 0.0, 2.112], [-2.085, 3.612, 2.112], [4.17, 0.0, 2.112], [2.085, 3.612, 2.112], [0.0, 0.0, 4.666], [-2.085, 3.612, 4.666], [4.17, 0.0, 4.666], [2.085, 3.612, 4.666], [2.085, 6.019, 5.5], [4.17, 2.408, 5.5], [-2.085, 6.019, 5.5], [0.0, 2.408, 5.5], [4.169, 2.424, 8.005], [2.113, 6.02, 8.058], [-2.111, 6.018, 8.059], [0.0, 2.384, 8.06], [-4.167, 7.226, 8.951], [4.173, 0.015, 8.809], [2.093, 3.595, 8.882], [6.25, 3.592, 8.88], [4.155, 0.136, 11.303], [2.11, 3.597, 11.394], [6.197, 3.584, 11.392], [-0.01, 0.042, 11.682], [1.858, 5.965, 12.251], [-1.886, 5.952, 12.243], [-0.017, 2.643, 12.416], [4.146, 2.459, 12.541], [-4.177, 7.155, 14.124], [6.15, 1.282, 14.653], [2.165, 1.278, 14.648], [-2.209, 6.126, 14.921], [2.198, 6.136, 14.93], [-0.014, 4.691, 15.063], [-0.013, 2.176, 15.147], [4.164, 4.717, 15.297], [4.156, 2.332, 15.323], [1.974, 3.856, 16.311], [-1.983, 3.847, 16.315], [6.238, 1.068, 16.995], [2.064, 1.067, 16.986], [-2.066, 5.973, 17.416], [2.074, 5.976, 17.423], [4.163, 2.215, 17.745], [-0.011, 2.238, 17.621], [4.177, 4.657, 17.968], [-0.001, 4.604, 18.116], [4.132, 0.031, 18.67], [-0.024, 0.073, 18.672], [6.254, 2.961, 18.977], [2.094, 2.958, 18.966], [2.081, 5.654, 19.758], [-2.086, 5.656, 19.757], [6.256, 0.804, 20.002], [2.049, 0.811, 20.008], [4.155, 4.412, 20.393], [-0.009, 4.416, 20.484], [4.168, 2.055, 20.659], [-0.018, 2.071, 20.731], [-0.003, 6.593, 21.404], [4.174, 6.567, 21.378], [-2.134, 3.704, 21.722], [2.088, 3.704, 21.714], [6.245, 0.983, 22.403], [2.055, 0.989, 22.407], [2.082, 5.862, 22.792], [-2.093, 5.867, 22.789], [4.168, 2.236, 23.06], [-0.003, 2.23, 23.142], [4.156, 4.579, 23.402], [-0.022, 4.6, 23.362], [4.152, 0.094, 24.093], [-0.03, 0.003, 24.011], [6.221, 2.986, 24.401], [2.114, 2.987, 24.397], [2.115, 5.652, 25.194], [-2.131, 5.652, 25.186], [6.18, 0.802, 25.264], [2.146, 0.804, 25.263]]}}], "notes_on_the_results": {"notes": ["the search could add or remove atoms at the chemical potentials given, as if from a reservoir, and the interface energy includes what that gained; had the two crystals been their only source, with pure elements left over, the same cells would give 1.58 J/m², or less if those elements reacted in turn", "the calculated gap is 0.2 to 0.4 eV narrower than the measured one"]}, "run_times": ["structure search with the learned potential PET-MAD (129 atoms): 972 s on 16 vCPUs (AMD EPYC).", "r²SCAN relaxation in our DFT code (129 atoms): 180 s on 16 vCPUs (AMD EPYC).", "r²SCAN single point in our DFT code (129 atoms): 1,116 s on 16 vCPUs (Intel Xeon)."]}